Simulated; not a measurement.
{"formula": "Li3TaO4", "space_group": "C2/c", "property": "point defect", "of": {"defect": "Li vacancy", "site": ["Li", "8f", 0.1869, 0.1186, 0.8862]}, "method": {"name": "HSE06 supercell at one k-point, with the atoms held where r²SCAN left them after a search in PBEsol, and corrected for its size", "program": "VASP 6.6.1, with our DFT code for the band gap and the permittivities, and pydefect 0.10.1 for the correction", "known_error": "This sort of defect wasn't checked systematically, but donors' levels deeper than 0.1 eV were 0.3 eV from measured ones on average, and anion vacancies' 0.5 eV; it binds localised holes less deeply than our study in r²SCAN, by up to 2 eV in the widest gaps."}, "notes": ["In such a compound of Ta, HSE06's gap may be too wide as well as too narrow, and the levels' depths err with it.", "The remaining notes are on the crystal's structure and ground state.", "In a wide-gap oxide of Ti, V, Nb, Ta, Mo or W, the gap in r²SCAN is typically 0 to 15% below the measured edge of absorption, by our tests."], "caution": "Some of these results are doubtful; see the notes after them.", "values": {"host_band_gap_eV": 6.21, "stable_charges": [1, -1], "further_charges_may_be_stable": true, "transition_levels": [{"charges": "+1/-1", "above_valence_band_eV": 0.91, "below_conduction_band_eV": 5.3}]}, "structure": {"cell": {"a": 8.478, "b": 8.494, "c": 9.28, "beta": 117.06}, "sites": [["Li", "8f", 0.0413, 0.1023, 0.1251], ["Li", "8f", 0.1809, 0.3767, 0.3637], ["Li", "8f", 0.1869, 0.1186, 0.8862], ["Ta", "8f", 0.0796, 0.3583, 0.6248], ["O", "8f", 0.0578, 0.3904, 0.1126], ["O", "8f", 0.0606, 0.1372, 0.6179], ["O", "8f", 0.1657, 0.3762, 0.8625], ["O", "8f", 0.1956, 0.1249, 0.3678]], "relaxed_in": "r²SCAN", "starting_structure": "a measured one from the Crystallography Open Database"}, "ground_state": {"method": "r²SCAN", "program": "our DFT code", "energy_above_hull_meV_per_atom": 0, "magnetic_order": "none"}, "notes_on_the_results": {"notes": ["Charges from +3 to −1 were calculated, in a supercell of 128 atoms whose images lie 9.3 Å apart. There, at one mean-value k-point, away from Γ, VASP relaxed 14 defect structures with PBEsol, and then, with r²SCAN, the best at each charge that the defect held. A relaxation stops, often at its first step in the second functional, once it is predicted to gain under 4 meV more in the first or 8 meV in the second, and that gain is counted. One that runs out of steps may have up to 50 meV left. The size correction (after Kumagai and Oba) uses a static permittivity of 14 to 21 by axis. Of three sites it is on the one that is lowest at a charge of −1, by 0.01 and 0.14 eV in PBEsol. Its other charges were started only there, and on another site its levels may differ.", "VASP then ran HSE06 on three of the defect's structures and on the perfect cell, with the atoms held. Those are the states that were stable in r²SCAN or might become so, and the hybrid hasn't tested any other charge. The valence-band top is the perfect cell's highest level, moved by r²SCAN's step from its k-point to the true top, and the gap of 6.2 eV is HSE06's by our DFT code. These values leave out spin–orbit coupling, which narrows the ground state's gap by 0.05 eV.", "As the Fermi level rises through the gap, the defect's charge goes from +1 to −1. (+1/−1) lies 0.91 eV above the valence-band top and 5.30 eV below the conduction-band bottom. It takes more than one electron at once, but there the charge 0 lies 0.07 eV higher, so near that a negative U isn't shown.", "Counting from the valence-band top, the study from r²SCAN's energies, in the same gap, has (+1/0) unsettled at 0.35 eV; (0/−1) at 1.30 eV. That study's energy at a charge of 0 isn't plain r²SCAN's, whose self-interaction tends to spread a carrier. The trapped hole's energy is taken from its orbital, as calculated in the same structure without that carrier.", "At a charge of −1, its 6 nearest O (at first 2.08 to 2.22 Å away) move about 0.1 Å outwards. At a charge of +1, its 6 nearest O (at first 2.08 to 2.22 Å away) move by up to 0.2 Å outwards and 0.6 Å inwards.", "With self-interaction taken out, the study in r²SCAN traps a hole 1.30 eV from the valence-band top, at a charge of 0. Methods can differ by half an eV or more on such a carrier, even on one structure."]}, "run_times": {"this_property": ["Our DFT code, r²SCAN single point (32 atoms, 32 k-points): 11 s on 4 vCPUs (AMD EPYC).", "Our DFT code, HSE06 single point with band energies (32 atoms, 18 k-points, bands at 3 k-points): 64 s on 16 vCPUs (AMD EPYC).", "Our DFT code, r²SCAN single point with band energies (32 atoms, 72 k-points, bands at 4 k-points): 7 s on 16 vCPUs (AMD EPYC).", "Our DFT code, r²SCAN DFPT Γ-point phonons, permittivity and Born charges with their ground state (32 atoms, 32 k-points, further k-points of its own for the field's response): 52 s on 16 vCPUs (AMD EPYC).", "pydefect, finite-size charge corrections, 26 runs: 2 to 7 s each on 4 vCPUs, summing to 1.7 min.", "Its runs, timed or not, include those on the perfect crystal, and the semilocal search for the defect's structures."]}}